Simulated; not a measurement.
{"step": "CH2C(CH2)N* → CH2CN* + CH2*", "covered_by": "Ni*, 3 in the cell, or 2.6 a nm²", "face": "NiSi(111)", "about": "Part of a network of reactions for the thermal atomic layer deposition of NiSi on itself. The slab was cut from the crystal at rev-vdW-DF2's lattice (a = 5.156, b = 3.364, c = 5.600 Å), and is 8.2 Å thick, with its lowest 57% of atoms held and Ni and Si outermost. In rev-vdW-DF2 it had the lowest surface energy, by only 1 to 3%, of 39 endings of 9 low-index faces that aren't polar, each in its smallest cell, at chemical potentials midway between those of the film's equilibria with its two neighbouring solids. In rev-vdW-DF2's tests of this slab with Cl, CO and an adatom, a finer k-mesh than the energies' moved an energy of adsorption by up to 0.01 eV (0.8%), a wider cell (where the site was the same) by 0.009 eV (0.7%), and more held layers by 0.03 eV (2.3%), where the percentages are of those energies' mean size.", "method": "Plane-wave PAW DFT in our DFT code. rev-vdW-DF2 made the structures and vibrations, from starts that learned potentials proposed, and r²SCAN+rVV10, optB88-vdW and RPBE are single points on those structures. optB88-vdW is close kin to rev-vdW-DF2, so their agreement shows little. RPBE has no dispersion, so it binds large fragments too weakly, to the slab and to each other. A star marks what is adsorbed. Energies are electronic, with no zero-point energy unless they say so. PET-MAD ran with D3 dispersion. The slab is Ni42Si48, with its lowest 51 atoms held, in a cell of 1.16 nm² by 25 Å, with a dipole correction. Its k-mesh is 2×2 shifted for structures and 3×3 shifted for energies, which are extrapolated from a Gaussian smearing of 0.2 eV. Each energy had a search for lower electronic states. rev-vdW-DF2's also tested for a magnet, and the other methods have spin only where it found one. But r²SCAN+rVV10, which favours magnets, was tried with spin on this layer in any case. In a bond or a structure the slab's atoms are marked (s) and the layer's (l), and z is from the slab's highest atom under the layer alone. Atoms count as bonded within 1.22 times the sum of their covalent radii plus 0.1 Å, and hollows of different stacking aren't told apart. Wavenumbers are with the slab held still, so by the reduced mass the stretch of a bond to one of its atoms is too low, by up to about half where that atom is much the lighter. The layer is held still too, so the stretch of a heavy atom's bond to one of its light atoms can be several times too low. The layer serves as the surface. Its atoms stay near their places in the lowest arrangement found in which all touch the slab, and none of the slab's moves by over about 1.8 Å. Each energy is taken against that layer alone. Whatever the equation names is added to the whole layer. Whether such a layer would form, or last at a process's temperature, isn't tested here. Each reactant and product is at its lowest found, in a cell of its own with the whole layer.", "the_layer_alone_in_rev-vdW-DF2": {"copies_by_their_bonds": {"Ni to 3 Ni and 3 Si": 3}}, "search": "The learned potential PET-MAD began 18 scans and 40 guesses with the bonds half made, and refined the lowest. DFT tried 3 of its lowest paths, and a lower one may exist. Moves between sites are taken to be faster than the step.", "known_errors": ["Against 15 barriers of small molecules on Ru, Rh, Ir and NiAl, derived from measurements (three are those of functionals that match molecular beams, one of them RPBE), the mean absolute error was 0.41 eV (46% of the mean size) in rev-vdW-DF2, 0.50 (55%) in r²SCAN+rVV10, 0.35 (39%) in optB88-vdW and 0.16 (18%) in RPBE. On average rev-vdW-DF2 put the 7 from the gas 0.56 eV (77%) too low, the 5 splittings on the surface 0.29 eV (31%) too low and the 3 recombinations 0.28 eV (22%) too high. In rev-vdW-DF2, 29 differences between them of over 0.2 eV (0.87 on average) were 58% off, and 86% had the right sign. So rev-vdW-DF2 missed our pass mark (0.2 eV and 25%, with differences under 50% off and 85% right in sign). RPBE met it. Trends between faces are barely tested. No measured case had a halogen, a precursor or a large ligand, or was on Mo or a silicide.", "That check is of clean faces. Among spectators only two values were checked, water's binding among O on Ru and CO's barrier to burning among O on Rh (with 0.44 of a layer, against the measured 0.5), and the mean absolute error was 0.18 eV (20% of the mean size) in rev-vdW-DF2, 0.33 (37%) in r²SCAN+rVV10, 0.18 (21%) in optB88-vdW and 0.27 (30%) in RPBE. These are too few for a pass.", "A lower arrangement may exist. A fragment that is no step's reactant has seldom had such a start.", "Of 161 random states and tops on covered faces, a search twice as long from another seed found one lower by over 0.1 eV for 29 (18%), by 1.12 eV at most, and only a higher one for 25. It found one for 1 of the 2 that had none.", "In 14 random cases with no spin in the narrower cells, VASP's r²SCAN+rVV10 gave the saddles' heights over their two ends within 0.008 eV of this program's on average (1.0% of their mean size), and 0.04 eV at worst."], "outcome": "The top is a saddle that was converged on DFT's forces, with a negative curvature along its mode. DFT relaxations from its two sides gave the structures before and after it. Those could stop at 0.05 eV/Å, so either may be a shelf and no true minimum.", "top_above_the_reactants_eV": {"covered": {"rev-vdW-DF2": 1.55, "r²SCAN+rVV10": 1.66, "optB88-vdW": 1.5, "RPBE": 1.42, "range": "0.24 eV, 16% of their mean size (0.16 eV without RPBE)"}, "clean": {"rev-vdW-DF2": 1.95, "r²SCAN+rVV10": 2.1, "optB88-vdW": 2.02, "RPBE": 2.02}}, "top_above_the_products_eV": {"covered": {"rev-vdW-DF2": 1.31, "r²SCAN+rVV10": 1.5, "optB88-vdW": 1.28, "RPBE": 1.19, "range": "0.31 eV, 23% of their mean size (0.22 eV without RPBE)"}, "clean": {"rev-vdW-DF2": 1.65, "r²SCAN+rVV10": 1.77, "optB88-vdW": 1.7, "RPBE": 1.63}}, "reaction_energy_eV": {"covered": {"rev-vdW-DF2": 0.24, "r²SCAN+rVV10": 0.15, "optB88-vdW": 0.22, "RPBE": 0.24, "range": "0.09 eV, 42% of their mean size (0.09 eV without RPBE)", "signs": "agree"}, "clean": {"rev-vdW-DF2": 0.29, "r²SCAN+rVV10": 0.33, "optB88-vdW": 0.32, "RPBE": 0.4}}, "rise_of_the_top_from_the_clean_face_eV": {"rev-vdW-DF2": 0.39, "r²SCAN+rVV10": 0.51, "optB88-vdW": 0.31, "RPBE": 0.23, "range": "0.28 eV, 78% of their mean size (0.20 eV without RPBE)", "signs": "agree"}, "rates": {"about": "By transition-state theory, at kT/h over the highest in free energy of the top and the two sides, with no tunnelling, diffusion or count of equivalent paths. Where two fragments meet, a constant is per site, and is to be multiplied by both coverages. The adsorbate's atoms vibrate harmonically on a rigid slab, with imaginary modes and those under 50 cm⁻¹ raised to that, which understates the entropy of what is loosely bound. They leave out the layer's own vibrations and the entropy of its arrangements.", "°C": [200, 300, 400], "forward": {"rev-vdW-DF2_zero_point_change_to_the_top_eV": -0.1, "rev-vdW-DF2_prefactor_over_the_top_at_300_°C_per_s": "2.3e+13", "log10_rate_constant_per_s": {"rev-vdW-DF2": [-2.1, 0.7, 2.6], "r²SCAN+rVV10": [-3.3, -0.3, 1.8], "optB88-vdW": [-1.6, 1.1, 3.0], "RPBE": [-0.8, 1.8, 3.6], "range": [2.5, 2.1, 1.8], "range_without_RPBE": [1.7, 1.4, 1.2]}}, "backward": {"rev-vdW-DF2_zero_point_change_to_the_top_eV": -0.05, "rev-vdW-DF2_prefactor_over_the_top_at_300_°C_per_s": "2.4e+13", "log10_rate_constant_per_s": {"rev-vdW-DF2": [-0.1, 2.3, 4.0], "r²SCAN+rVV10": [-2.2, 0.6, 2.5], "optB88-vdW": [0.2, 2.5, 4.2], "RPBE": [1.2, 3.4, 4.9], "range": [3.4, 2.8, 2.4], "range_without_RPBE": [2.4, 1.9, 1.7]}}}, "in_rev-vdW-DF2": {"apart": {"CH2C(CH2)N*": "C to 1 Ni (×2); C to 1 Si; N to 2 Si", "CH2*": "C to 2 Si", "CH2CN*": "C to 1 Ni; C to 1 Ni and 1 Si; N to 2 Si"}, "along_the_path": {"before": {"eV_against_the_top_on_the_structures_mesh": -1.56, "parting_C1–C4_Å": 1.5, "bonded": "C to 1 Si; C to 1 Ni (×2); N to 2 Si"}, "top": {"eV_against_the_top_on_the_structures_mesh": 0.0, "parting_C1–C4_Å": 2.18, "bonded": "C to 1 Ni and 1 Si (×2); N to 2 Si"}, "after": {"eV_against_the_top_on_the_structures_mesh": -0.03, "parting_C1–C4_Å": 2.47, "bonded": "C to 1 Ni and 1 Si (×2); N to 2 Si"}}, "at_the_top": {"bonds_to_the_slab_Å": {"C1–Si(s)": [1.85], "C1–Ni(l)": [2.01], "C4–Ni(l)": [2.0], "C4–Si(s)": [2.36], "N8–Si(s)": [1.78, 1.85]}, "own_bonds_Å": {"C1–H2": 1.09, "C1–H3": 1.1, "C4–C5": 1.35, "C5–H6": 1.09, "C5–H7": 1.09, "C4–N8": 1.4}, "bader_charge_e": -2.27, "bader_charges_e": {"C1": -0.88, "H2": 0.06, "H3": 0.04, "C4": 0.2, "C5": -0.02, "H6": 0.05, "H7": 0.04, "N8": -1.76}, "work_function_eV": {"the_layer_alone": 4.92, "with_it": 4.61}, "wavenumbers_cm-1": "189i 107 174 269 314 348 381 444 549 597 610 656 750 805 896 966 1025 1327 1355 1532 2940 3041 3061 3145", "structure_Å": "C1 0.00 0.00 1.65; H2 0.26 -0.83 2.31; H3 0.11 0.96 2.19; C4 -1.88 -1.09 1.74; C5 -2.36 -1.10 3.00; H6 -2.90 -1.98 3.38; H7 -2.25 -0.24 3.65; N8 -2.00 -2.15 0.83; Si(s) 0.61 -0.13 -0.10; Ni(l) -1.64 0.55 0.63; Si(s) -2.76 -1.06 -0.45; Si(s) -0.88 -3.02 -0.25"}}, "doubts": ["Some of these results are doubtful; see the notes after them."], "notes_on_the_results": {"doubts": ["CH2C(CH2)N* on the clean face moves an atom of the slab by 0.97 Å, so it doesn't simply lie on the face as that was cut.", "The clean face's top moves an atom of the slab by 1.12 Å, so it doesn't simply lie on the face as that was cut.", "In rev-vdW-DF2 the minimum just after the top is shallow, and lies about 1.27 eV above the products' own states. The way on from there wasn't followed, so the barrier may be too low."]}, "run_times": ["a search for a fragment's layers with the learned potential PET-MAD (117 atoms): 2,787 s on 16 vCPUs (AMD EPYC).", "anneals by molecular dynamics, and relaxations with a learned potential, and not DFT (93 atoms): 129 s on one shared H100.", "relaxations with a learned potential, and not DFT (93 atoms): 1 s on one shared H100.", "rev-vdW-DF2 relaxation of a slab in our DFT code, 3 runs (93 atoms): 92 to 114 s each on 16 vCPUs (AMD EPYC, Intel Xeon).", "rev-vdW-DF2 single point on a slab in our DFT code, with a search for lower electronic states, 3 runs (93 to 101 atoms): 37 to 379 s each on 16 vCPUs (AMD EPYC, Intel Xeon).", "a search for a fragment's poses with the learned potential PET-MAD (101 atoms): 731 s on 16 vCPUs (Intel Xeon).", "a search for a step's saddles with the learned potential PET-MAD (101 atoms): 1,435 s on 16 vCPUs (Intel Xeon).", "rev-vdW-DF2 search for a saddle and its ends in our DFT code, with the learned potential PET-MAD choosing the steps (101 atoms): 1,804 s on 16 vCPUs (Intel Xeon).", "r²SCAN+rVV10 single point on a slab in our DFT code, with a search for lower electronic states, 3 runs (93 to 101 atoms): 154 to 466 s each on 16 vCPUs (AMD EPYC, Intel Xeon).", "optB88-vdW single point on a slab in our DFT code, with a search for lower electronic states, 2 runs (93 to 101 atoms): 48 to 140 s each on 16 vCPUs (AMD EPYC, Intel Xeon).", "RPBE single point on a slab in our DFT code, with a search for lower electronic states, 2 runs (93 to 101 atoms): 51 to 149 s each on 16 vCPUs (AMD EPYC, Intel Xeon).", "r²SCAN+rVV10 single point on a slab in our DFT code, with a search for lower electronic states (101 atoms): 317 s on 32 vCPUs (Intel Xeon).", "rev-vdW-DF2 force constants of an adsorbate by finite differences in our DFT code, 2 runs (101 atoms): 345 to 515 s each on 16 vCPUs (AMD EPYC, Intel Xeon)."]}